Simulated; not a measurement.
{"formula": "Pd2TeSe2", "space_group": "P2_1/m", "property": "relaxed structure and formation energy", "method": {"name": "r²SCAN", "program": "dft", "known_error": "On compounds other than oxides and halides in our tests, it missed measured formation enthalpies by 0.06 eV per atom and volumes by 1.6% on average. Its competing phases and elements may have used any of our builds. Put on one zero, their energies agreed within 0.13 meV per atom in nine of ten, but about one magnetic run in fifty ended in another state."}, "notes": ["A learned potential took the relaxation's first steps, and DFT finished it. No distortion of lower symmetry was looked for, except any that an order of spins or orbitals brings, so the crystal may be unstable against one.", "The values with spin–orbit coupling rest on a further run, with no atom moved. All the others leave it out.", "The hull is built from a list of measured and predicted phases of these elements, in the same method. Most of those were relaxed by a learned potential and then loosely by DFT, which in a few left the potential's cell as it was.", "In our tests the cohesive energies of 22 transition metals missed by 0.4 eV per atom on average, and a compound carries its elements' errors in proportion.", "The states at the Fermi level are averaged over about 0.1 eV.", "A label such as Pd1 counts that element's sites, in the structure's order.", "Our list of phases has no other structure of this formula, so none was compared."], "structure": {"cell": {"a": 6.909, "b": 3.949, "c": 8.742, "beta": 109.01}, "sites": [["Pd", "2e", 0.0698, 0.25, 0.399], ["Pd", "2e", 0.7365, 0.25, 0.9918], ["Te", "2e", 0.0049, 0.25, 0.8323], ["Se", "2e", 0.4963, 0.25, 0.1591], ["Se", "2e", 0.7197, 0.25, 0.4495]], "relaxed_in": "r²SCAN", "before_relaxation": {"source": "a calculated one from the Alexandria database", "space_group": "P2_1/m", "cell": {"a": 7.025, "b": 3.984, "c": 8.818, "beta": 110.01}, "sites": [["Pd", "2e", 0.0647, 0.25, 0.3992], ["Pd", "2e", 0.7363, 0.25, 0.9915], ["Te", "2e", 0.0027, 0.25, 0.8342], ["Se", "2e", 0.4967, 0.25, 0.1553], ["Se", "2e", 0.7232, 0.25, 0.4504]]}}, "values": {"formation_energy_eV_per_atom": -0.235, "energy_above_hull_meV_per_atom": 119, "cohesive_energy_eV_per_atom": 3.34, "band_gap_eV": 0.0, "states_at_fermi_level_per_eV_per_atom": 0.46, "unenhanced_sommerfeld_coefficient_mJ_per_K2_per_mol_of_atoms": 1.09, "density_g_per_cm3": 7.34, "volume_Å3_per_atom": 22.55, "magnetic_order": "none", "formation_energy_with_spin_orbit_eV_per_atom": -0.228, "band_gap_with_spin_orbit_eV": 0.0, "states_at_fermi_level_with_spin_orbit_per_eV_per_atom": 0.47, "dimensions_of_bonding": 3, "is_polar": false, "nearest_neighbours_Å": {"Se–Se": 2.5, "Pd–Se": 2.54, "Pd–Te": 2.66}, "neighbours": {"Pd1": "3 Se (2 at 2.55 and 1 at 2.60 Å), 2 Te at 2.75 Å and 2 Pd at 3.01 Å", "Pd2": "3 Se (1 at 2.54 and 2 at 2.62 Å) and 3 Te (1 at 2.66 and 2 at 2.77 Å) [PdSe₃Te₃ octahedron, angles 82 to 99°]", "Te": "5 Pd (1 at 2.66, 2 at 2.75 and 2 at 2.77 Å)", "Se1": "1 Se at 2.50 Å and 3 Pd (1 at 2.54 and 2 at 2.62 Å)", "Se2": "1 Se at 2.50 Å and 3 Pd (2 at 2.55 and 1 at 2.60 Å)"}, "lowest_mixture_of_other_formulas": [{"formula": "PdSe", "space_group": "P4_2/m", "share_of_atoms": 0.4, "formation_energy_eV_per_atom": -0.389, "structure_is_from": "the Materials Project"}, {"formula": "PdSe2", "space_group": "Pbca", "share_of_atoms": 0.3, "formation_energy_eV_per_atom": -0.325, "structure_is_from": "the Materials Project"}, {"formula": "PdTe2", "space_group": "P-3m1", "share_of_atoms": 0.3, "formation_energy_eV_per_atom": -0.334, "structure_is_from": "the Materials Project"}], "energy_above_that_mixture_meV_per_atom": 119}, "notes_on_the_results": {"notes": ["Through its 2 Te and 3 Se, Pd1 shares edges with 5 Pd, and corners with 4 Pd (Pd–Te–Pd 113 to 148°). Through its 3 Te and 3 Se, Pd2 shares edges with 7 Pd, and corners with 4 Pd (Pd–Te–Pd 113 to 148°).", "The formation energy is relative to fcc Pd (ferromagnetic in r²SCAN, unlike the real metal; the moments lower that metal by about 10 meV per Pd atom), trigonal Te and trigonal Se.", "No lower state came from starting with parallel or opposed spins."]}, "run_times": {"relaxation_and_ground_state": ["The learned potential PET-MAD, first guess at the structure, which DFT may not use (10 atoms): 11 s on 4 vCPUs (Intel Xeon).", "r²SCAN single point, 4 runs (10 atoms): from 18 s (48 k-points, spin-polarised) to 41 s (144 k-points, light settings) on 4 vCPUs (Intel Xeon), summing to 2.3 min.", "r²SCAN single point, 9 runs: from 5 s (10 atoms, 144 k-points, spin-polarised, light settings) to 23 s (20 atoms, 72 k-points, spin-polarised, light settings) on 16 vCPUs, summing to 2.1 min.", "r²SCAN relaxation (10 atoms, 168 k-points, 7 steps): 11 s on 16 vCPUs (AMD EPYC).", "r²SCAN single point with band energies (10 atoms, 200 k-points, bands at 306 k-points): 12 s on 16 vCPUs (AMD EPYC).", "r²SCAN single point with density of states (10 atoms, 96 k-points, 768-point k-mesh for the density of states): 14 s on 16 vCPUs (AMD EPYC).", "r²SCAN+SOC single point with density of states (10 atoms, 96 k-points, 768-point k-mesh for the density of states): 38 s on 16 vCPUs (AMD EPYC).", "Together these used 63 vCPU-minutes."]}}